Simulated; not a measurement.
{"formula": "Sm3OsO7", "space_group": "Cmcm", "property": "magnetic ordering temperature, exchange couplings and magnons", "method": {"name": "r²SCAN linear response, with a classical Monte Carlo", "program": "Our DFT code and UppASD 6.0.2", "known_error": "On insulators it came within a fifth of the measured ordering temperature for 10 of 16 in our first test, but within a quarter for only 3 of 11 in a second, where it gave 0.5 to 5 times the measured one."}, "notes": ["The spins are turned slightly, with all the electrons free to relax, and the energy is mapped on E = −Σ J e·e over pairs of unit vectors, so a positive J favours parallel spins.", "The response is on a k-mesh of 36 points, with 452 empty bands and a smearing of 0.05 eV.", "Moments on 4d and 5d elements, here Os, often shrink when they're turned far, which this model leaves out. Of the insulators on which we first tested this response against measurement, only one had such spins.", "The Curie–Weiss temperature is much rougher than an ordering temperature, and can have the wrong sign where couplings compete.", "A coupling's neighbours are the number of such pairs that an atom of its first site has, on average.", "With the same couplings, quantum spins S would have mean-field and Curie–Weiss temperatures (S + 1)/S times as large as these classical ones.", "An element's sites are numbered as they come in the structure.", "The values leave out spin–orbit coupling.", "The remaining notes are on the crystal's structure and ground state.", "Sm is calculated as trivalent, with its 4f electrons held in the core, so their moment and levels are left out. Its PAW file is pslibrary's, regenerated with an added f projector that was set by agreement with VASP.", "Sm's empty 4f level may really lie below the conduction band, and narrow the gap.", "With spin–orbit coupling a gap in r²SCAN is usually too narrow, so it needn't be nearer the real one than the gap without.", "The ground state's values with spin–orbit coupling are our DFT code's without it, plus the changes that VASP finds in r²SCAN, since our DFT code can't add it with our PAW files that hold 4f electrons in the core.", "The magnetic orders were compared without spin–orbit coupling, which is strong on Os, and can change which is lowest.", "r²SCAN can choose the wrong magnetic order, or give one to a crystal that really has none."], "caution": "Some of these results are doubtful; see the notes after them.", "structure": {"cell": {"a": 10.755, "b": 7.398, "c": 7.473}, "sites": [["Sm", "4a", 0, 0, 0], ["Sm", "8g", 0.2252, 0.3, 0.25], ["Os", "4b", 0, 0.5, 0], ["O", "4c", 0, 0.424, 0.25], ["O", "8g", 0.1321, 0.0251, 0.25], ["O", "16h", 0.126, 0.3114, 0.5367]], "relaxed_in": "r²SCAN", "starting_structure": "a measured one from the Crystallography Open Database"}, "values": {"neel_temperature_without_4f_moments_K": 53, "mean_field_temperature_without_4f_moments_K": 253, "curie_weiss_temperature_without_4f_moments_K": -234, "model_keeps_the_order": true, "magnon_bandwidth_meV": 50, "fastest_magnon_speed_km_per_s": 28, "mean_spins_with_what_they_induce_μB": {"Os": 2.78}, "chief_couplings": [{"pair": "Os–Os", "distance_Å": 3.74, "neighbours": 2, "spins": "opposed", "J_meV": -29.4}, {"pair": "Os–Os", "distance_Å": 6.53, "neighbours": 2, "spins": "opposed", "J_meV": -0.4}, {"pair": "Os–Os", "distance_Å": 6.53, "neighbours": 2, "spins": "parallel", "J_meV": -0.2}, {"pair": "Os–Os", "distance_Å": 7.4, "neighbours": 2, "spins": "opposed", "J_meV": -1.4}, {"pair": "Os–Os", "distance_Å": 7.47, "neighbours": 2, "spins": "parallel", "J_meV": 1.9}]}, "ground_state": {"method": "r²SCAN", "program": "our DFT code", "energy_above_hull_meV_per_atom": 5, "magnetic_order_without_4f_moments": "antiferromagnetic"}, "notes_on_the_results": {"notes": ["In this calculation it is an insulator. The moment on O3 (0.12 μB) counts as induced, and not as a spin. The 4f spins of Sm are left out, since those electrons are held in the core. So these results are for the other spins alone. In the real crystal the 4f spins couple to those, which can change the order, its temperature and its magnons, most where the other spins' own couplings are weak.", "All of one atom's couplings add up to: Os +65.2 meV. In such a sum each counts as positive where it favours this order. The model fades them out between 7 and 14 Å, and each sum is of the faded ones, though the chief couplings are given whole. In the model, parallel spins lie 63 meV per spin above this order, with the structure held.", "Cooled in UppASD, the model ends in a spiral or canted state, 0.04 meV per spin below this order. That gain is only 0.1% of the cooled state's energy. In that state the Os–Os pairs at 6.53 Å that are parallel in this order have a mean cosine of −0.14, and the Os–Os pairs at 6.53 Å that are opposed in this order have a mean cosine of −0.09. It differs only in how its layers are stacked, so it counts as the same.", "In one direction its order has next to no stiffness, since its layers or chains are hardly coupled or since couplings cancel, and a lone layer or chain of such spins never quite orders. So the Monte Carlo's figure is only an estimate: the temperature at which the order spreads across the finite sample that was simulated, or across one of its layers. Whether and where the real crystal orders would depend on its anisotropy and on quantum fluctuations, which are left out.", "The magnons are from linear spin-wave theory without anisotropy. The long waves' speed in the slowest direction couldn't be settled.", "The remaining notes are on the crystal's structure and ground state.", "The crystal lies 5 meV per atom above another structure of this formula, in space group Pna2_1.", "The ground state's band edges weren't searched for again with spin–orbit coupling, so its gap with that may be too wide.", "Without a U, the gap in r²SCAN of a compound with moments on an open d shell can be several times too narrow."]}, "run_times": {"this_property": ["Our DFT code, r²SCAN single point (44 atoms, 24 k-points, spin-polarised, light settings): 35 s on 16 vCPUs (Intel Xeon).", "Our DFT code, r²SCAN single point with exchange couplings (44 atoms, 36 k-points, spin-polarised): 13 min on 16 vCPUs (AMD EPYC).", "UppASD, classical Heisenberg Monte Carlo temperature scan with the model's ground state and spin waves (4 spins and 164 couplings per cell, supercells of some thousands of spins): 45 s on 16 vCPUs (Intel Xeon).", "Together these used 3.8 vCPU-hours."]}}